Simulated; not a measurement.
{"formula": "LiZr2(PO4)3", "space_group": "P2_1/c", "property": "orbital make-up of the electronic states", "method": {"name": "r²SCAN, with Löwdin's projections of the states", "program": "our DFT code", "known_error": "In our tests on 61 crystals, our DFT code and VASP agreed within 0.05 eV on a centre and 1 point on a share nine times in ten, but another choice of orbitals often changes a share by 10 to 60% of itself, and typically moves a centre by 0.1 eV, or by 0.3 for an early metal's d and 0.7 for a metal's p."}, "notes": ["Our DFT code projects the states on free atoms' orbitals, made orthogonal by Löwdin's method, and our own script averages over energy, so counts and shares are approximate.", "A shell's centre is the mean energy of the middle 80% of its filled states, over all its element's atoms, and its marks are the means around their 10% and 90% points. Its count includes its share of the bonds, so a formally empty shell has one too.", "What a shell has below the lowest energy that is counted, as in the 2s bands of N, O and F, is left out, so its count can be short.", "Energies are from the valence-band top, and states are counted down to −12 eV. A shell may have gaps between its marks, so its centre is a mean and needn't be a level. Weight in a distant band can pull a mark far out, and the centre too.", "The shares of the highest filled and the lowest empty state are means over any states that are degenerate with them. Those within 0.3 eV can differ, since a flatter band nearby can outweigh that state.", "The rest of the states lies in shells that aren't named, such as most elements' outer s, or in no orbital, as between the atoms. Most metals' empty p shells aren't projected on, so their neighbours' counts and shares take in part of that weight.", "The remaining notes are on the crystal's structure and ground state.", "The gap in r²SCAN is typically 20 to 30% too narrow, by our tests."], "structure": {"cell": {"a": 8.859, "b": 8.975, "c": 15.15, "beta": 124.95}, "sites": [["Li", "4e", 0.0307, 0.2239, 0.322], ["Zr", "4e", 0.144, 0.5455, 0.3896], ["Zr", "4e", 0.3711, 0.5255, 0.122], ["P", "4e", 0.0305, 0.0995, 0.6452], ["P", "4e", 0.2435, 0.6228, 0.6467], ["P", "4e", 0.453, 0.2493, 0.9881], ["O", "4e", -0.0006, 0.2475, 0.1803], ["O", "4e", 0.0571, 0.52, 0.2269], ["O", "4e", 0.0823, 0.5963, 0.6573], ["O", "4e", 0.1395, 0.5577, 0.9647], ["O", "4e", 0.1784, 0.5841, 0.5309], ["O", "4e", 0.202, 0.1062, 0.6451], ["O", "4e", 0.2668, 0.1656, 0.9206], ["O", "4e", 0.294, 0.7125, 0.1691], ["O", "4e", 0.3907, 0.6376, 0.4432], ["O", "4e", 0.4048, 0.5224, 0.7247], ["O", "4e", 0.4443, 0.1445, 0.5632], ["O", "4e", 0.4822, 0.1694, 0.4109]], "relaxed_in": "r²SCAN", "starting_structure": "a measured one from the Crystallography Open Database"}, "values": {"filled_shells": {"Zr 4d": {"electrons_per_atom": 1.7, "centre_eV": -3.89, "lower_mark_eV": -7.2, "upper_mark_eV": -1.1}, "P 3p": {"electrons_per_atom": 1.0, "centre_eV": -5.04, "lower_mark_eV": -6.0, "upper_mark_eV": -2.4}, "O 2p": {"electrons_per_atom": 5.0, "centre_eV": -2.7, "lower_mark_eV": -6.2, "upper_mark_eV": -0.5}}, "shares_within_0.3_eV_of_the_valence_band_top_percent": {"O 2p": 98, "Zr 4d": 1, "the rest": 1}, "shares_within_0.3_eV_of_the_conduction_band_bottom_percent": {"Zr 4d": 80, "O 2p": 10, "P 3p": 4, "the rest": 6}, "shares_of_the_highest_filled_state_percent": {"O 2p": 99, "the rest": 1}, "shares_of_the_lowest_empty_state_percent": {"Zr 4d": 82, "O 2p": 8, "P 3p": 5, "the rest": 6}}, "ground_state": {"method": "r²SCAN", "program": "our DFT code", "energy_above_hull_meV_per_atom": 0, "magnetic_order": "none"}, "run_times": {"this_property": ["Our DFT code, r²SCAN single point with density of states (72 atoms, 3×3×3 k-mesh, 245-point k-mesh for the density of states): 5.7 min on 16 vCPUs (AMD EPYC)."]}}